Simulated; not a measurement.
{"formula": "C18H16AuCl2N2P", "space_group": "P-1", "property": "relaxed structure and formation energy", "method": {"name": "r²SCAN+rVV10", "program": "dft", "known_error": "On molecular and organic crystals with hydrogen in our tests, none with a Hubbard U, it put 14 formation energies 0.1 eV per atom below their measured enthalpies, and made volumes 5% too small, on average. Its competing phases and elements may have used any of our builds. Put on one zero, their energies agreed within 0.13 meV per atom in nine of ten, but about one magnetic run in fifty ended in another state."}, "notes": ["The values with spin–orbit coupling rest on a further run, with no atom moved. All the others leave it out.", "The hull is built from a list of measured and predicted phases of these elements, in the same method. Most of those were relaxed by a learned potential and then loosely by DFT, which in a few left the potential's cell as it was.", "In our tests the cohesive energies of 22 transition metals missed by 0.4 eV per atom on average, and a compound carries its elements' errors in proportion.", "The formation energy leaves out zero-point energy, which matters with so much hydrogen, and in our tests those of compounds rich in N–H bonds lay 0.06 to 0.19 eV per atom below their measured enthalpies.", "The cohesive energy is relative to free atoms, and not to free molecules.", "An organic compound can lie far above the hull and still keep, since its bonds change only over high barriers.", "The groups are judged by their atoms' distances, and leave out bonds to metals.", "A label such as N1 counts that element's sites, in the structure's order.", "The formation energy is relative to N₂ molecules, H₂ molecules, fcc Au, graphite, black P (measured enthalpies usually start from red P or else from white P, which lies higher) and Cl₂ molecules.", "Our list of phases has no other structure of this formula, so none was compared.", "In a crystal of molecules, the gap in r²SCAN+rVV10 was typically 35 to 45% narrower than by G₀W₀ in our tests."], "structure": {"cell": {"a": 8.987, "b": 9.762, "c": 11.22, "alpha": 102.45, "beta": 110.83, "gamma": 96.27}, "sites": [["N", "2i", 0.1137, 0.1934, 0.0458], ["N", "2i", 0.1595, 0.9887, 0.9322], ["H", "2i", 0.0318, 0.7217, 0.5282], ["H", "2i", 0.0059, 0.3587, 0.1012], ["H", "2i", 0.0165, 0.3996, 0.3161], ["H", "2i", 0.0282, 0.1253, 0.0579], ["H", "2i", 0.1172, 0.3948, 0.0061], ["H", "2i", 0.1591, 0.883, 0.4677], ["H", "2i", 0.1648, 1.0068, 0.2986], ["H", "2i", 0.2092, 0.6362, 0.4461], ["H", "2i", 0.1821, 0.1714, 0.6077], ["H", "2i", 0.2117, 0.8054, 0.8369], ["H", "2i", 0.2279, 0.8861, 0.1098], ["H", "2i", 0.2816, 0.6419, 0.088], ["H", "2i", 0.3094, 0.3295, 0.9506], ["H", "2i", 0.4501, 0.2035, 0.8228], ["H", "2i", 0.4483, 0.1875, 0.5848], ["H", "2i", 0.5, 0.3149, 0.4306], ["Au", "2i", 0.4731, 0.5529, 0.7856], ["C", "2i", 0.0844, 0.2846, 0.4626], ["C", "2i", 0.1121, 0.3537, 0.3744], ["C", "2i", 0.1156, 0.3432, 0.0833], ["C", "2i", 0.1827, 0.8286, 0.3832], ["C", "2i", 0.187, 0.8988, 0.2889], ["C", "2i", 0.1893, 0.133, 0.9684], ["C", "2i", 0.2117, 0.69, 0.3715], ["C", "2i", 0.2046, 0.2245, 0.5384], ["C", "2i", 0.2223, 0.8309, 0.1826], ["C", "2i", 0.2356, 0.9216, 0.862], ["C", "2i", 0.2463, 0.6215, 0.2647], ["C", "2i", 0.252, 0.6932, 0.1705], ["C", "2i", 0.2622, 0.3644, 0.3622], ["C", "2i", 0.2921, 0.2141, 0.9279], ["C", "2i", 0.3427, -0.0053, 0.8228], ["C", "2i", 0.3698, 0.1436, 0.8548], ["C", "2i", 0.3541, 0.2347, 0.5267], ["C", "2i", 0.3832, 0.3054, 0.4394], ["P", "2i", 0.2921, 0.4441, 0.2394], ["Cl", "2i", 0.2385, 0.5347, 0.828], ["Cl", "2i", 0.4392, 0.8999, 0.7333]], "relaxed_in": "r²SCAN+rVV10", "before_relaxation": {"source": "a measured one from the Crystallography Open Database", "space_group": "P-1", "cell": {"a": 9.054, "b": 9.849, "c": 11.647, "alpha": 102.41, "beta": 109.31, "gamma": 95.75}, "sites": [["N", "2i", 0.1151, 0.1962, 0.0473], ["N", "2i", 0.1619, 0.9951, 0.9351], ["H", "2i", 0.0129, 0.7222, 0.537], ["H", "2i", 0.0168, 0.3558, 0.0973], ["H", "2i", 0.0237, 0.3834, 0.3119], ["H", "2i", 0.04, 0.1256, 0.0532], ["H", "2i", 0.1165, 0.3821, 0.0159], ["H", "2i", 0.1487, 0.8662, 0.4389], ["H", "2i", 0.1657, 0.9878, 0.2909], ["H", "2i", 0.1891, 0.635, 0.4136], ["H", "2i", 0.1942, 0.1936, 0.5898], ["H", "2i", 0.2196, 0.8307, 0.8403], ["H", "2i", 0.2355, 0.8802, 0.1243], ["H", "2i", 0.2843, 0.6514, 0.1003], ["H", "2i", 0.2967, 0.3174, 0.9458], ["H", "2i", 0.4157, 0.2003, 0.8135], ["H", "2i", 0.4403, 0.217, 0.5671], ["H", "2i", 0.4799, 0.3238, 0.4168], ["Au", "2i", 0.4827, 0.5599, 0.7971], ["C", "2i", 0.087, 0.2869, 0.4529], ["C", "2i", 0.1089, 0.3496, 0.3635], ["C", "2i", 0.1127, 0.3439, 0.0833], ["C", "2i", 0.174, 0.8214, 0.3688], ["C", "2i", 0.1858, 0.8941, 0.2819], ["C", "2i", 0.1869, 0.1369, 0.9677], ["C", "2i", 0.1997, 0.6848, 0.3545], ["C", "2i", 0.21, 0.2374, 0.5282], ["C", "2i", 0.2266, 0.83, 0.1835], ["C", "2i", 0.234, 0.9311, 0.8615], ["C", "2i", 0.2416, 0.6182, 0.2539], ["C", "2i", 0.2549, 0.6939, 0.1689], ["C", "2i", 0.2562, 0.3635, 0.3495], ["C", "2i", 0.2816, 0.2171, 0.9232], ["C", "2i", 0.3282, 0.0022, 0.8148], ["C", "2i", 0.3518, 0.148, 0.8457], ["C", "2i", 0.3555, 0.2511, 0.5147], ["C", "2i", 0.3791, 0.3144, 0.4255], ["P", "2i", 0.2837, 0.4414, 0.2283], ["Cl", "2i", 0.2486, 0.5476, 0.8338], ["Cl", "2i", 0.4162, 0.9098, 0.719]]}}, "values": {"formation_energy_eV_per_atom": -0.05, "energy_above_hull_meV_per_atom": 232, "cohesive_energy_eV_per_atom": 4.94, "band_gap_eV": 2.83, "gap_is_direct": false, "least_direct_gap_eV": 2.87, "density_g_per_cm3": 2.11, "volume_Å3_per_atom": 10.99, "magnetic_order": "none", "formation_energy_with_spin_orbit_eV_per_atom": -0.048, "band_gap_with_spin_orbit_eV": 2.83, "least_direct_gap_with_spin_orbit_eV": 2.86, "covalent_groups_of_non_metals_per_formula_unit": {"C18H16ClN2P": 1}, "dimensions_of_bonding": 0, "is_polar": false, "nearest_neighbours_Å": {"N–H": 1.03, "H–C": 1.08, "N–C": 1.33, "C–C": 1.38, "C–Cl": 1.74, "C–P": 1.8, "Au–P": 2.22, "Au–Cl": 2.32}, "neighbours": {"N1": "1 H at 1.03 Å and 2 C at 1.36 and 1.43 Å (C–N–C 124°)", "N2": "2 C at 1.33 and 1.35 Å (119° apart)", "H1, H2, H3, H5, H6, H7, H8, H9, H10, H11, H12, H13, H14, H15 and H16": "1 C at 1.08 to 1.10 Å", "H4": "1 N at 1.03 Å, facing 1 N at 1.97 Å (N–H···N 171°)", "Au": "1 P at 2.22 Å and 1 Cl at 2.32 Å (P–Au–Cl 174°)", "C1, C2, C4, C5, C7, C8, C9, C12, C14, C16, C17 and C18": "1 H at 1.08 to 1.09 Å and 2 C at 1.38 to 1.41 Å (C–C–C 119 to 120°)", "C3": "2 H at 1.09 and 1.10 Å (107° apart), 1 N at 1.43 Å and 1 P at 1.87 Å (N–C–P 113°)", "C6": "2 N at 1.35 and 1.36 Å and 1 C at 1.41 Å", "C10": "1 H at 1.09 Å, 1 N at 1.33 Å and 1 C at 1.38 Å (N–C–C 122°)", "C11 and C13": "2 C at 1.39 to 1.40 Å (120° apart) and 1 P at 1.80 to 1.81 Å", "C15": "2 C at 1.38 and 1.39 Å (119° apart) and 1 Cl at 1.74 Å", "P": "3 C (1 at 1.80, 1 at 1.81 and 1 at 1.87 Å) and 1 Au at 2.22 Å", "Cl1": "1 Au at 2.32 Å", "Cl2": "1 C at 1.74 Å"}, "lowest_mixture_of_other_formulas": [{"formula": "C", "share_of_atoms": 0.4}, {"formula": "NH4Cl", "space_group": "P-43m", "share_of_atoms": 0.3, "formation_energy_eV_per_atom": -0.706, "structure_is_from": "the Materials Project"}, {"formula": "CH4", "space_group": "I-43m", "share_of_atoms": 0.25, "formation_energy_eV_per_atom": -0.258, "structure_is_from": "the Materials Project"}, {"formula": "Au2P3", "space_group": "C2/m", "share_of_atoms": 0.042, "formation_energy_eV_per_atom": -0.143, "structure_is_from": "the Materials Project"}, {"formula": "Au", "share_of_atoms": 0.008}], "energy_above_that_mixture_meV_per_atom": 232}, "measured": ["Measured at 293 K: a = 9.054 Å, b = 9.849 Å, c = 11.647 Å, α = 102.41°, β = 109.31° and γ = 95.75° (Coles et al., New Journal of Chemistry, 2001; COD 7051068). The relaxed volume is 6.5% smaller. In the measured cell, the relaxed fractional coordinates put every atom but H within 0.27 Å of its measured place, and every H within 0.39 Å. A measured place of H is often rough, above all where it was found with X-rays, which hardly see H and put it too near the atom that it is bonded to."], "notes_on_the_results": {"notes": ["DFT reaches this structure both by itself and after a learned potential has taken the relaxation's first steps. No distortion of lower symmetry was looked for, except any that an order of spins or orbitals brings, so the crystal may be unstable against one.", "Its volume ends 6% smaller than in the measured structure from which it began. The calculation leaves out thermal and zero-point expansion.", "The strongest bonds, judged by their lengths, form separate AuC₁₈PN₂H₁₆Cl₂ groups, and the shortest contact between those is N–H at 1.97 Å. Between atoms other than H it is N–N at 2.99 Å.", "No moments survive from a start with parallel spins.", "The band gap is indirect, from Γ to the zone-boundary point k = (0.5, 0, −0.5). The least direct gap lies at a point near k = (0.33, 0.14, −0.32). Here k is in the reciprocal axes of the conventional cell."]}, "run_times": {"relaxation_and_ground_state": ["The learned potential PET-MAD, first guess at the structure, which DFT may not use (80 atoms): 70 s on 4 vCPUs (AMD EPYC).", "r²SCAN+rVV10 single point, 3 runs (80 atoms): from 10 s (8 k-points) to 36 s (12 k-points, spin-polarised) on 16 vCPUs (Intel Xeon), summing to 75 s.", "r²SCAN+rVV10 relaxation, 5 runs (80 atoms): from 19 s (12 k-points, 2 steps) to 78 s (12 k-points, 19 steps) on 16 vCPUs, summing to 3.2 min.", "r²SCAN+rVV10 single point with band energies, 4 runs (80 atoms, 12 k-points): from 29 s (bands at 69 k-points) to 55 s (bands at 44 k-points) on 16 vCPUs (Intel Xeon), summing to 2.5 min.", "r²SCAN+rVV10+SOC single point with band energies (80 atoms, 8 k-points, bands at 14 k-points): 46 s on 16 vCPUs (Intel Xeon).", "Together these used 2.2 vCPU-hours."]}}